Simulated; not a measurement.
{"formula": "SrPd3Si", "space_group": "Imma", "property": "plasma frequency and Fermi velocity", "method": {"name": "r²SCAN", "program": "The DFT code and BoltzTraP2 26.3.1", "known_error": "In our tests on 28 metals, its plasma frequencies missed the measured ones by 13% in the median and were mostly too high, most of all in the magnets Fe and FeSn, at 1.7 and 2.6 times the measured."}, "notes": ["BoltzTraP2 interpolated the bands from 4291 irreducible k-points. The sums over the Fermi surface are at 300 K, without spin–orbit coupling. The plasma frequency is Drude's, unscreened. All electrons are taken to have one mean free path λ, which isn't calculated. Correlations that make electrons heavier are left out."], "caution": "The crystal's structure or ground state is in some doubt; see the notes after the results.", "structure": {"cell": {"a": 5.74, "b": 9.139, "c": 7.638}, "sites": [["Sr", "4e", 0, 0.25, 0.4504], ["Pd", "4e", 0, 0.25, 0.8994], ["Pd", "8g", 0.25, 0.5285, 0.25], ["Si", "4a", 0, 0, 0]], "relaxed_in": "r²SCAN", "starting_structure": "a calculated one from the Alexandria database"}, "values": {"plasma_frequency_eV": 3.86, "rms_fermi_velocity_1e5_m_per_s": 5.42, "resistivity_times_mean_free_path_1e-16_ohm_m2": 19.0, "lowest_plasma_frequency_eV": 3.42, "highest_plasma_frequency_eV": 4.07, "resistivity_times_mean_free_path_along_best_axis_1e-16_ohm_m2": 16.6, "resistivity_times_mean_free_path_along_worst_axis_1e-16_ohm_m2": 24.8}, "ground_state": {"method": "r²SCAN", "program": "dft", "energy_above_hull_meV_per_atom": 60, "magnetic_order": "none"}, "notes_on_the_results": {"notes": ["The plasma frequency is 4.07 eV along c, 4.04 along b and 3.42 along a, with a root mean square of 3.86. On their own k-mesh, these sums have 0.39 states per eV and atom at the Fermi level.", "The resistivity times λ is 16.6 × 10⁻¹⁶ Ω m² along b, 17.4 along c and 24.8 along a, with a harmonic mean of 19.0.", "The remaining notes are on the crystal's structure and ground state.", "The crystal lies 60 meV per atom above another structure of this formula, one built by analogy with a form of SrPd₃P, in space group P4mm."]}, "run_times": {"this_property": ["r²SCAN single point with band energies, 13 runs (10 atoms, 256 k-points): from 15 s (bands at 71 k-points) to 42 s (bands at 1,073 k-points) on 16 vCPUs, summing to 6.0 min.", "BoltzTraP2, band interpolation and Boltzmann transport, 4 runs (10 atoms, 5 bands): from 4 s (71 irreducible k-points) to 9 s (1,352 irreducible k-points) on 4 vCPUs (AMD EPYC), summing to 21 s.", "BoltzTraP2, band interpolation and Boltzmann transport (10 atoms, 5 bands, 4,291 irreducible k-points): 46 s on 32 vCPUs (AMD EPYC).", "Together these used 2.0 vCPU-hours."]}}